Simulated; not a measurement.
{"formula": "Ni3S2", "space_group": "R32", "property": "relaxed structure and ground state", "method": {"name": "PBEsol", "program": "dft", "in_general": "The crystal is relaxed with density functional theory in a plane-wave PAW code, using PBEsol, a GGA functional, with spin. DFT starts from a learned potential's guess (PET-MAD or PET-OMat) where that lies near the starting structure, and from the starting structure too where the guess goes far. A few collinear magnetic orders are tried wherever a moment survives, and the relaxation keeps the starting symmetry unless such an order lowers it. All this is at 0 K, for perfectly ordered crystals, without zero-point energy, spin–orbit coupling, a Hubbard U or long-range dispersion forces."}, "structure": {"cell": {"a": 5.633, "c": 7.005}, "sites": [["Ni", "9d", 0.7444, 0, 0], ["S", "6c", 0, 0, 0.2468]], "relaxed_in": "PBEsol", "starting_structure": "a measured one from the Crystallography Open Database", "before_relaxation": {"space_group": "R32", "cell": {"a": 5.746, "c": 7.135}, "sites": [["Ni", "9d", 0.747, 0, 0], ["S", "6c", 0, 0, 0.245]]}}, "values": {"volume_Å3_per_atom": 12.83, "density_g_per_cm3": 6.22, "formation_energy_eV_per_atom": -0.464, "band_gap_eV": 0.0, "magnetic_order": "none"}, "measured": ["Measured at an unlisted temperature: a = 5.746 Å and c = 7.135 Å (Fleet, American Mineralogist 62, 341, 1977; COD 9000564). The relaxed volume is 5.7% smaller. In the measured cell, the relaxed fractional coordinates put every atom within 0.02 Å of its measured place."], "notes_on_the_results": {"notes": ["Relaxed Ni₃S₂: space group R32, 5 atoms in the primitive cell, 12.83 Å³ per atom, 6.22 g/cm³", "Neighbours: Ni has 4 S (2 at 2.22 and 2 at 2.25 Å) and 4 Ni (2 at 2.46 and 2 at 2.49 Å) [NiS₄ tetrahedron, angles 100 to 127°]. S has 6 Ni (3 at 2.22 and 3 at 2.25 Å).", "Formation energy: −0.464 eV per atom, from ferromagnetic fcc Ni (space group Fm-3m) and orthorhombic S₈ (space group Fddd).", "Magnetism: no moments. No lower state came from starting with parallel spins.", "Band gap (PBEsol): none, so it is a metal. The density of states at the Fermi level, averaged over about 0.1 eV, is 0.38 per eV per atom."]}, "run_times": {"this_calculation": ["The learned potential PET-OMat, first guess at the structure, which DFT may not use (5 atoms): 16 s on 4 vCPUs (Intel Xeon).", "PBEsol single point, 5 runs (5 atoms): from 4 s (500 k-points, light settings) to 17 s (500 k-points, spin-polarised, light settings) on 4 vCPUs (Intel Xeon), summing to 48 s.", "PBEsol relaxation (5 atoms, 9×9×9 k-mesh, 5 steps): 31 s on 4 vCPUs (Intel Xeon).", "PBEsol single point with band energies (5 atoms, 686 k-points, bands at 371 k-points): 24 s on 4 vCPUs (Intel Xeon).", "Together these used 7.9 vCPU-minutes."]}}